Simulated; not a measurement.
{"material": "Sn(100) on LaPO₄(010) (monazite structure)", "family": "metal films on oxides and halides", "design": {"metal": "Sn(100)", "substrate": "LaPO4(010)"}, "interface": "Sn(100) on LaPO₄(010) (monazite structure)", "metal_structure": "β-tin", "model": "A clean film on a clean face, at 0 K. It is strained to a common cell with at least six of its atoms to a layer, and never to a smaller one or a multiple of that, even where the two lattices match, so it usually meets the face at many different sites. The work of adhesion is the work to part them, or twice the metal's surface energy if that is less. The contact angle follows from it by the Young–Dupré equation.", "method": "r²SCAN+rVV10 with PAW at 450 eV, in the DFT code. The learned potential PET-MAD searched for the face's reconstruction and the film's placing, and DFT relaxed the lowest that it found, with the ceramic's lower half held and the film's outer layers rigid. There is no dipole correction. Each material's crystal and surface energy, and an insulator's band edges, were calculated once beforehand, and aren't among this design's timed runs.", "check_against_measurements": {"summary": "The work of adhesion was compared with published wetting, mostly read at second hand (Harding 1970, Ogino 1973, Li 1992, Gladkikh 2015, and others). Nearly all is of liquid drops, whose works were divided by 0.78, the median ratio of the liquids' measured tensions to the calculated surface energies. On 46 pairs, changes were 0.73 J/m² off, against 0.84 for predicting none, but changes of substrate alone were no better than predicting none, and Fe, Co and Ni on silica came out about 1 J/m² too low. So the least change is supported only for a change of metal. A single contact angle, fitted to all pairs, does better, at 0.60. Pairs that reacted in the laboratory were left out, though some are allowed here, such as Ti on MgO. The angle was not scored, and the height and the barrier are unchecked. Three pairs that were found later, on Y₂O₃ and BaTiO₃, were missed by 0.4 to 0.6 J/m², and leave those figures nearly as they are. Only 16 of the listed crystals were compared, so the rest are unchecked, as are films of Sb, Bi and compounds.", "properties": {"work of adhesion": {"bar": "missed, with an error in a change of 0.73 J/m² where at most 0.45 was allowed, and 73% of signs right where 80% were needed", "least_change_taken_as_resolved": "0.8 J/m²"}}, "failed": {"a work of adhesion's change between two substrates": "an error in a change of 0.68 J/m², against a bar of 0.45 and 0.60 for predicting no change"}}, "work_of_adhesion_J_per_m2": 0.37, "work_to_part_J_per_m2": 0.37, "work_to_part_before_sides_relax_J_per_m2": 0.43, "work_to_part_by_PET_MAD_J_per_m2": 0.11, "given_back_as_sides_relax_J_per_m2": {"film": 0.02, "ceramic": 0.03}, "contact_angle_degrees": 112, "metal_surface_energy_J_per_m2": 0.59, "ceramic_surface_energy_mean_of_both_faces_J_per_m2": 0.8, "first_layer_above_highest_ceramic_atom_angstrom": 2.34, "first_layer_to_nearest_ceramic_atom": {"Sn–O": {"least_angstrom": 2.43, "mean_angstrom": 3.44, "film_atoms": 14, "film_atoms_near_the_least": 2, "near_means_within_angstrom": 0.35}, "Sn–La": {"least_angstrom": 3.55, "mean_angstrom": 4.32, "film_atoms": 14, "film_atoms_near_the_least": 4, "near_means_within_angstrom": 0.35}, "Sn–P": {"least_angstrom": 3.5, "mean_angstrom": 4.3, "film_atoms": 14, "film_atoms_near_the_least": 3, "near_means_within_angstrom": 0.35}}, "in_the_top_angstrom_of_a_cell_of_the_bare_face": "2 O and 1 P", "area_angstrom2": 129.4, "film_principal_strains": [0.0277, -0.0286], "angle_as_laid_between_film_shortest_in_plane_bond_and_face_shortest_repeat_degrees": 60.5, "k_mesh": [4, 2, 1], "electron_barrier_with_HSE06_edges_eV": 3.36, "ceramic_HSE06_gap_on_its_mesh_eV": 7.56, "barrier_range_over_the_middle_atoms_eV": 0.27, "barrier_definition": "The bulk's HSE06 conduction edge, lined up on the electrostatic potential at the slab's middle atoms, less the slab's r²SCAN+rVV10 Fermi level. The range is the span of those atoms' line-ups. That span is between single sites of a thin, relaxed slab, and isn't the mean's error. In 173 test designs the innermost atoms alone moved the mean by at most about 0.25 eV.", "bulk_HSE06_and_r2SCAN_edges_seconds_on_16_CPUs": 391, "crystals": ["LaPO₄ is indexed in P21/c, with a = 6.492 Å, b = 7.067 Å, c = 8.277 Å, β = 126.6°, as DFT relaxed it. It started from the Crystallography Open Database's entry 9001647, which PET-MAD relaxed first."], "structure_relaxed_by_PET_MAD": {"cell_angstrom": [[-4.403, -5.209, 0.0], [16.026, -10.419, 0.0], [0.0, 0.0, 36.238]], "elements": ["O", "O", "O", "O", "O", "O", "La", "La", "La", "P", "P", "P", "O", "O", "O", "O", "O", "O", "O", "O", "O", "O", "O", "O", "P", "P", "P", "La", "La", "La", "O", "O", "O", "O", "O", "O", "O", "O", "O", "O", "O", "O", "La", "La", "La", "P", "P", "P", "O", "O", "O", "O", "O", "O", "O", "O", "O", "O", "O", "O", "P", "P", "P", "La", "La", "La", "O", "O", "O", "O", "O", "O", "O", "O", "O", "O", "O", "O", "La", "La", "La", "P", "P", "P", "O", "O", "O", "O", "O", "O", "O", "O", "O", "O", "O", "O", "P", "P", "P", "La", "La", "La", "O", "O", "O", "O", "O", "O", "O", "O", "O", "O", "O", "O", "La", "La", "La", "P", "P", "P", "O", "O", "O", "O", "O", "O", "O", "O", "O", "O", "O", "O", "P", "P", "P", "La", "La", "La", "O", "O", "O", "O", "O", "O", "Sn", "Sn", "Sn", "Sn", "Sn", "Sn", "Sn", "Sn", "Sn", "Sn", "Sn", "Sn", "Sn", "Sn", "Sn", "Sn", "Sn", "Sn", "Sn", "Sn", "Sn", "Sn", "Sn", "Sn", "Sn", "Sn", "Sn", "Sn", "Sn", "Sn", "Sn", "Sn", "Sn", "Sn", "Sn", "Sn", "Sn", "Sn", "Sn", "Sn", "Sn", "Sn", "Sn", "Sn", "Sn", "Sn", "Sn", "Sn", "Sn", "Sn", "Sn", "Sn", "Sn", "Sn", "Sn", "Sn"], "positions_angstrom": [[6.541, -5.684, 5.5], [-1.736, -5.684, 5.5], [10.416, -10.893, 5.5], [8.934, -6.499, 6.146], [0.657, -6.499, 6.146], [12.808, -11.709, 6.146], [5.42, -3.864, 6.584], [-2.857, -3.864, 6.584], [9.294, -9.073, 6.584], [7.428, -6.452, 6.48], [-0.849, -6.452, 6.48], [11.302, -11.661, 6.48], [7.369, -10.659, 6.805], [3.495, -5.45, 6.805], [15.646, -10.659, 6.805], [7.01, -7.938, 6.654], [3.136, -2.728, 6.654], [10.884, -13.147, 6.654], [3.155, -8.014, 6.962], [-0.72, -2.805, 6.962], [11.432, -8.014, 6.962], [7.35, -5.627, 7.815], [-0.926, -5.627, 7.815], [11.225, -10.836, 7.815], [3.487, -6.699, 7.71], [-0.388, -1.489, 7.71], [7.361, -11.908, 7.71], [5.243, -9.479, 7.718], [1.369, -4.27, 7.718], [13.52, -9.479, 7.718], [4.874, -6.979, 8.296], [1.0, -1.769, 8.296], [8.749, -12.188, 8.296], [6.303, -11.581, 8.793], [2.429, -6.371, 8.793], [14.58, -11.581, 8.793], [5.241, -4.038, 8.957], [-3.036, -4.038, 8.957], [9.115, -9.247, 8.957], [6.698, -8.7, 9.569], [2.824, -3.491, 9.569], [10.573, -13.91, 9.569], [6.357, -6.073, 10.035], [-1.92, -6.073, 10.035], [10.231, -11.283, 10.035], [8.152, -8.757, 10.058], [4.278, -3.548, 10.058], [12.026, -13.967, 10.058], [4.196, -9.74, 10.044], [0.321, -4.531, 10.044], [12.473, -9.74, 10.044], [8.495, -7.334, 10.494], [0.218, -7.334, 10.494], [12.369, -12.543, 10.494], [4.413, -7.331, 10.982], [0.538, -2.122, 10.982], [8.287, -12.54, 10.982], [4.383, -4.588, 11.201], [12.132, -15.007, 11.201], [8.257, -9.798, 11.201], [4.04, -8.786, 11.26], [0.166, -3.577, 11.26], [12.317, -8.786, 11.26], [6.1, -11.353, 11.27], [2.226, -6.144, 11.27], [14.377, -11.353, 11.27], [2.534, -8.741, 11.612], [-1.34, -3.531, 11.612], [10.811, -8.741, 11.612], [4.926, -9.386, 12.364], [1.051, -4.177, 12.364], [13.203, -9.386, 12.364], [6.697, -6.242, 12.478], [-1.58, -6.242, 12.478], [10.572, -11.452, 12.478], [9.083, -6.887, 13.248], [0.808, -6.887, 13.244], [12.96, -12.096, 13.242], [5.512, -4.278, 13.562], [-2.759, -4.284, 13.566], [9.388, -9.488, 13.564], [7.577, -6.836, 13.587], [-0.698, -6.839, 13.584], [11.456, -12.046, 13.584], [7.219, -11.035, 13.681], [3.36, -5.836, 13.675], [-0.527, -0.615, 13.665], [7.201, -8.289, 13.87], [3.328, -3.082, 13.864], [11.078, -13.497, 13.87], [3.119, -8.3, 14.376], [-0.757, -3.08, 14.373], [11.394, -8.291, 14.384], [7.423, -5.886, 14.809], [-0.853, -5.885, 14.802], [11.305, -11.09, 14.804], [3.46, -6.878, 14.817], [-0.41, -1.658, 14.806], [7.339, -12.078, 14.82], [5.269, -9.567, 14.815], [1.389, -4.361, 14.81], [13.55, -9.563, 14.804], [4.921, -6.954, 15.288], [1.053, -1.718, 15.261], [8.808, -12.144, 15.265], [6.404, -11.59, 15.942], [2.512, -6.388, 15.925], [14.67, -11.584, 15.918], [5.282, -4.078, 16.059], [-2.991, -4.068, 16.067], [9.167, -9.286, 16.073], [6.736, -8.637, 16.566], [2.849, -3.44, 16.55], [10.602, -13.848, 16.563], [6.34, -6.163, 17.114], [-1.916, -6.158, 17.111], [10.237, -11.366, 17.101], [8.123, -8.923, 17.16], [4.233, -3.728, 17.147], [11.99, -14.138, 17.156], [4.319, -10.041, 17.107], [0.403, -4.826, 17.056], [12.564, -10.027, 17.089], [8.469, -7.602, 17.884], [0.164, -7.618, 17.882], [12.33, -12.815, 17.886], [4.562, -7.7, 18.204], [0.686, -2.476, 18.144], [8.442, -12.867, 18.133], [4.21, -4.971, 18.056], [-4.064, -4.957, 18.072], [8.091, -10.156, 18.085], [4.101, -9.157, 18.366], [0.277, -3.956, 18.35], [12.429, -9.126, 18.347], [6.19, -11.746, 18.365], [2.279, -6.532, 18.347], [14.48, -11.781, 18.329], [2.591, -9.13, 18.625], [-1.234, -3.924, 18.656], [10.935, -9.098, 18.695], [4.895, -9.903, 19.478], [1.146, -4.667, 19.391], [13.335, -9.812, 19.402], [-4.857, -10.08, 22.146], [0.58, -7.827, 21.991], [1.653, -10.816, 22.159], [2.699, -13.864, 22.192], [3.728, -16.899, 21.885], [9.092, -14.643, 21.718], [-5.914, -7.096, 21.936], [-3.151, -6.073, 22.149], [-2.106, -9.038, 22.147], [-1.028, -12.026, 21.909], [4.386, -9.692, 21.759], [5.328, -12.633, 22.074], [6.373, -15.68, 22.201], [7.406, -18.706, 22.166], [-3.765, -4.344, 24.873], [-2.709, -7.301, 24.89], [-1.672, -10.273, 24.903], [-0.658, -13.175, 24.732], [4.759, -10.93, 24.817], [5.781, -13.94, 24.827], [6.836, -16.98, 24.883], [-5.259, -8.886, 24.917], [0.197, -6.672, 24.803], [1.232, -9.594, 24.86], [2.259, -12.598, 24.886], [3.317, -15.673, 24.742], [8.731, -13.42, 24.783], [9.747, -16.387, 24.743], [-4.954, -9.764, 27.805], [0.48, -7.531, 27.805], [1.512, -10.508, 27.805], [2.543, -13.485, 27.805], [3.575, -16.462, 27.805], [9.009, -14.229, 27.805], [-5.985, -6.787, 27.805], [-3.01, -6.415, 27.805], [-1.979, -9.392, 27.805], [-0.947, -12.369, 27.805], [4.487, -10.136, 27.805], [5.518, -13.113, 27.805], [6.55, -16.09, 27.805], [7.581, -19.067, 27.805], [-3.784, -4.182, 30.738], [-2.752, -7.159, 30.738], [-1.721, -10.136, 30.738], [-0.69, -13.113, 30.738], [4.745, -10.88, 30.738], [5.776, -13.857, 30.738], [6.808, -16.834, 30.738], [-5.212, -9.02, 30.738], [0.222, -6.787, 30.738], [1.254, -9.764, 30.738], [2.285, -12.741, 30.738], [3.317, -15.718, 30.738], [8.751, -13.485, 30.738], [9.783, -16.462, 30.738]]}, "structure_relaxed_by_DFT": {"cell_angstrom": [[-4.403, -5.209, 0.0], [16.026, -10.419, 0.0], [0.0, 0.0, 36.238]], "elements": ["O", "O", "O", "O", "O", "O", "La", "La", "La", "P", "P", "P", "O", "O", "O", "O", "O", "O", "O", "O", "O", "O", "O", "O", "P", "P", "P", "La", "La", "La", "O", "O", "O", "O", "O", "O", "O", "O", "O", "O", "O", "O", "La", "La", "La", "P", "P", "P", "O", "O", "O", "O", "O", "O", "O", "O", "O", "O", "O", "O", "P", "P", "P", "La", "La", "La", "O", "O", "O", "O", "O", "O", "O", "O", "O", "O", "O", "O", "La", "La", "La", "P", "P", "P", "O", "O", "O", "O", "O", "O", "O", "O", "O", "O", "O", "O", "P", "P", "P", "La", "La", "La", "O", "O", "O", "O", "O", "O", "O", "O", "O", "O", "O", "O", "La", "La", "La", "P", "P", "P", "O", "O", "O", "O", "O", "O", "O", "O", "O", "O", "O", "O", "P", "P", "P", "La", "La", "La", "O", "O", "O", "O", "O", "O", "Sn", "Sn", "Sn", "Sn", "Sn", "Sn", "Sn", "Sn", "Sn", "Sn", "Sn", "Sn", "Sn", "Sn", "Sn", "Sn", "Sn", "Sn", "Sn", "Sn", "Sn", "Sn", "Sn", "Sn", "Sn", "Sn", "Sn", "Sn", "Sn", "Sn", "Sn", "Sn", "Sn", "Sn", "Sn", "Sn", "Sn", "Sn", "Sn", "Sn", "Sn", "Sn", "Sn", "Sn", "Sn", "Sn", "Sn", "Sn", "Sn", "Sn", "Sn", "Sn", "Sn", "Sn", "Sn", "Sn"], "positions_angstrom": [[6.541, -5.684, 5.5], [-1.736, -5.684, 5.5], [10.416, -10.893, 5.5], [8.934, -6.499, 6.146], [0.657, -6.499, 6.146], [12.808, -11.709, 6.146], [5.42, -3.864, 6.584], [-2.857, -3.864, 6.584], [9.294, -9.073, 6.584], [7.428, -6.452, 6.48], [-0.849, -6.452, 6.48], [11.302, -11.661, 6.48], [7.369, -10.659, 6.805], [3.495, -5.45, 6.805], [15.646, -10.659, 6.805], [7.01, -7.938, 6.654], [3.136, -2.728, 6.654], [10.884, -13.147, 6.654], [3.155, -8.014, 6.962], [-0.72, -2.805, 6.962], [11.432, -8.014, 6.962], [7.35, -5.627, 7.815], [-0.926, -5.627, 7.815], [11.225, -10.836, 7.815], [3.487, -6.699, 7.71], [-0.388, -1.489, 7.71], [7.361, -11.908, 7.71], [5.243, -9.479, 7.718], [1.369, -4.27, 7.718], [13.52, -9.479, 7.718], [4.874, -6.979, 8.296], [1.0, -1.769, 8.296], [8.749, -12.188, 8.296], [6.303, -11.581, 8.793], [2.429, -6.371, 8.793], [14.58, -11.581, 8.793], [5.241, -4.038, 8.957], [-3.036, -4.038, 8.957], [9.115, -9.247, 8.957], [6.698, -8.7, 9.569], [2.824, -3.491, 9.569], [10.573, -13.91, 9.569], [6.357, -6.073, 10.035], [-1.92, -6.073, 10.035], [10.231, -11.283, 10.035], [8.152, -8.757, 10.058], [4.278, -3.548, 10.058], [12.026, -13.967, 10.058], [4.196, -9.74, 10.044], [0.321, -4.531, 10.044], [12.473, -9.74, 10.044], [8.495, -7.334, 10.494], [0.218, -7.334, 10.494], [12.369, -12.543, 10.494], [4.413, -7.331, 10.982], [0.538, -2.122, 10.982], [8.287, -12.54, 10.982], [4.383, -4.588, 11.201], [12.132, -15.007, 11.201], [8.257, -9.798, 11.201], [4.04, -8.786, 11.26], [0.166, -3.577, 11.26], [12.317, -8.786, 11.26], [6.1, -11.353, 11.27], [2.226, -6.144, 11.27], [14.377, -11.353, 11.27], [2.534, -8.741, 11.612], [-1.34, -3.531, 11.612], [10.811, -8.741, 11.612], [4.926, -9.386, 12.364], [1.051, -4.177, 12.364], [13.203, -9.386, 12.364], [6.697, -6.242, 12.478], [-1.58, -6.242, 12.478], [10.572, -11.452, 12.478], [9.085, -6.886, 13.237], [0.811, -6.889, 13.23], [12.965, -12.097, 13.226], [5.515, -4.278, 13.57], [-2.754, -4.277, 13.573], [9.393, -9.484, 13.567], [7.579, -6.838, 13.586], [-0.694, -6.839, 13.581], [11.462, -12.044, 13.58], [7.216, -11.031, 13.628], [3.354, -5.834, 13.653], [-0.528, -0.61, 13.632], [7.206, -8.294, 13.862], [3.334, -3.083, 13.865], [11.089, -13.498, 13.868], [3.113, -8.296, 14.369], [-0.751, -3.072, 14.36], [11.406, -8.282, 14.365], [7.42, -5.886, 14.803], [-0.846, -5.88, 14.794], [11.315, -11.084, 14.793], [3.454, -6.871, 14.802], [-0.408, -1.644, 14.782], [7.344, -12.061, 14.78], [5.269, -9.553, 14.798], [1.391, -4.344, 14.798], [13.554, -9.543, 14.793], [4.914, -6.935, 15.277], [1.059, -1.688, 15.234], [8.816, -12.099, 15.22], [6.404, -11.562, 15.894], [2.502, -6.374, 15.906], [14.672, -11.564, 15.891], [5.271, -4.063, 16.041], [-2.978, -4.03, 16.057], [9.176, -9.227, 16.034], [6.731, -8.616, 16.545], [2.837, -3.434, 16.556], [10.607, -13.834, 16.555], [6.338, -6.149, 17.122], [-1.92, -6.134, 17.107], [10.231, -11.337, 17.092], [8.125, -8.893, 17.122], [4.23, -3.711, 17.133], [11.997, -14.109, 17.143], [4.307, -10.012, 17.054], [0.363, -4.785, 17.007], [12.551, -10.018, 17.03], [8.457, -7.577, 17.866], [0.166, -7.591, 17.852], [12.33, -12.786, 17.877], [4.563, -7.681, 18.184], [0.67, -2.425, 18.072], [8.424, -12.842, 18.028], [4.225, -4.946, 18.056], [-4.04, -4.927, 18.061], [8.114, -10.138, 18.025], [4.111, -9.147, 18.328], [0.291, -3.909, 18.294], [12.436, -9.102, 18.281], [6.189, -11.724, 18.31], [2.289, -6.528, 18.318], [14.466, -11.727, 18.299], [2.599, -9.113, 18.595], [-1.198, -3.902, 18.688], [10.944, -9.084, 18.654], [4.907, -9.904, 19.417], [1.236, -4.591, 19.289], [13.362, -9.756, 19.324], [-4.909, -9.949, 21.929], [0.529, -7.671, 21.556], [1.614, -10.602, 21.645], [2.67, -13.513, 21.603], [3.632, -16.498, 21.338], [8.988, -14.294, 21.746], [-6.002, -6.862, 21.832], [-3.113, -6.108, 21.714], [-2.136, -9.013, 21.846], [-1.015, -11.963, 21.924], [4.427, -9.642, 21.78], [5.457, -12.68, 22.051], [6.456, -15.794, 21.906], [7.462, -18.815, 21.783], [-3.688, -4.361, 24.544], [-2.659, -7.285, 24.528], [-1.625, -10.297, 24.607], [-0.576, -13.28, 24.634], [4.843, -11.044, 24.644], [5.871, -14.156, 24.648], [6.904, -17.084, 24.583], [-5.175, -8.959, 24.702], [0.299, -6.818, 24.457], [1.33, -9.791, 24.518], [2.376, -12.788, 24.494], [3.374, -15.826, 24.255], [8.774, -13.517, 24.69], [9.819, -16.436, 24.608], [-4.91, -9.827, 27.52], [0.524, -7.595, 27.52], [1.555, -10.572, 27.52], [2.587, -13.548, 27.52], [3.618, -16.525, 27.52], [9.053, -14.293, 27.52], [-5.942, -6.851, 27.52], [-2.967, -6.478, 27.52], [-1.935, -9.455, 27.52], [-0.904, -12.432, 27.52], [4.53, -10.2, 27.52], [5.562, -13.176, 27.52], [6.593, -16.153, 27.52], [7.625, -19.13, 27.52], [-3.74, -4.246, 30.454], [-2.709, -7.223, 30.454], [-1.677, -10.2, 30.454], [-0.646, -13.176, 30.454], [4.788, -10.944, 30.454], [5.82, -13.921, 30.454], [6.851, -16.897, 30.454], [-5.168, -9.083, 30.454], [0.266, -6.851, 30.454], [1.298, -9.828, 30.454], [2.329, -12.804, 30.454], [3.36, -15.781, 30.454], [8.795, -13.549, 30.454], [9.826, -16.525, 30.454]]}, "run_times": ["search of a film's placings with PET-MAD (200 atoms): 224 s on 16 vCPUs (AMD EPYC).", "r²SCAN+rVV10 relaxation of a slab, 5 runs (56 to 200 atoms): 85 to 1,835 s each on 16 vCPUs (AMD EPYC, Intel Xeon).", "r²SCAN+rVV10 levels of a slab (200 atoms): 190 s on 16 vCPUs (AMD EPYC)."]}